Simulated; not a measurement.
{"formula": "Y2IrPdC", "space_group": "P4/mmm", "property": "Mössbauer parameters", "of": {"nucleus": "193Ir"}, "method": {"name": "r²SCAN", "program": "dft", "known_error": "These runs use's own PAW data, which differ from the ground state's."}, "notes": ["Spin–orbit coupling is left out, which can move the gradients at and beside Ir. In our tests it moved some heavy elements' by next to nothing, and Bi's in Bi₂Se₃ by over half."], "values": {"sites": {"Ir": {"isomer_shift_mm_per_s": 1.62, "quadrupole_splitting_mm_per_s": -11.68, "Vzz_1e21_V_per_m2": -75.7, "asymmetry": 0, "Vzz_axis": "along c (towards a neighbouring C)"}}}, "structure": {"cell": {"a": 4.978, "c": 3.809}, "sites": [["Y", "2e", 0, 0.5, 0.5], ["Ir", "1a", 0, 0, 0], ["Pd", "1c", 0.5, 0.5, 0], ["C", "1b", 0, 0, 0.5]], "relaxed_in": "r²SCAN", "starting_structure": "a calculated one from the Alexandria database"}, "ground_state": {"method": "r²SCAN", "program": "dft", "energy_above_hull_meV_per_atom": 13, "magnetic_order": "none"}, "notes_on_the_results": {"notes": ["The parameters are for atoms at rest. Velocities are for the γ ray of 73 keV. The splitting has the sign of eQVzz, for the ground level's tabulated quadrupole moment Q of +751 mb (Stone, IAEA, INDC(NDS)-0833, 2021).", "By Löwdin's projections in the DFT code, Ir's d orbitals hold 7.76 electrons, and dxy + dx²−y² − (dxz + dyz)/2 − dz² is +0.62, with z along the axis of Vzz. These counts move charge from anions to cations, so they compare only between sites with like neighbours, and to about 0.03 electron. A positive imbalance makes Vzz more positive, but uneven p orbitals, which aren't counted, often outweigh it.", "The isomer shift is against Ir metal, from the density at the nucleus by a straight line that is fitted to the measured shifts of 7 sites. So few sites make the known error itself unsure, and five of them are complex ions, which we calculated in salts of our own choice."]}, "run_times": {"this_property": ["r²SCAN single point with electric field gradients (5 atoms, 4,032 k-points): 33 s on 4 vCPUs (Intel Xeon).", "r²SCAN single point with electric field gradients on a coarser k-mesh as a check (5 atoms, 1,944 k-points): 27 s on 4 vCPUs (Intel Xeon).", "r²SCAN single point (5 atoms, 882 k-points): 11 s on 4 vCPUs (AMD EPYC).", "Together these used 4.7 vCPU-minutes."]}}